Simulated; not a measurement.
{"formula": "La2YRh4As3", "space_group": "P-4m2", "property": "plasma frequency and Fermi velocity", "method": {"name": "r²SCAN", "program": "The DFT code and BoltzTraP2 26.3.1", "known_error": "In our tests on 28 metals, its plasma frequencies missed the measured ones by 13% in the median and were mostly too high, most of all in the magnets Fe and FeSn, at 1.7 and 2.6 times the measured."}, "notes": ["BoltzTraP2 interpolated the bands from 270 irreducible k-points. The sums over the Fermi surface are at 300 K, without spin–orbit coupling. The plasma frequency is Drude's, unscreened. All electrons are taken to have one mean free path λ, which isn't calculated. Correlations that make electrons heavier are left out."], "structure": {"cell": {"a": 4.144, "c": 11.469}, "sites": [["La", "2g", 0, 0.5, 0.2716], ["Y", "1a", 0, 0, 0], ["Rh", "1c", 0.5, 0.5, 0.5], ["Rh", "1d", 0, 0, 0.5], ["Rh", "2g", 0, 0.5, 0.8379], ["As", "1b", 0.5, 0.5, 0], ["As", "2g", 0, 0.5, 0.6243]], "relaxed_in": "r²SCAN", "starting_structure": "a calculated one from the Alexandria database"}, "values": {"plasma_frequency_eV": 1.92, "rms_fermi_velocity_1e5_m_per_s": 2.37, "resistivity_times_mean_free_path_1e-16_ohm_m2": 34.2, "lowest_plasma_frequency_eV": 1.34, "highest_plasma_frequency_eV": 2.16, "resistivity_times_mean_free_path_along_best_axis_1e-16_ohm_m2": 26.5, "resistivity_times_mean_free_path_along_worst_axis_1e-16_ohm_m2": 80.5}, "ground_state": {"method": "r²SCAN", "program": "dft", "energy_above_hull_meV_per_atom": 88, "magnetic_order": "none"}, "notes_on_the_results": {"notes": ["The plasma frequency is 2.16 eV in the ab plane and 1.34 along c, with a root mean square of 1.92. On their own k-mesh, these sums have 0.50 states per eV and atom at the Fermi level.", "The resistivity times λ is 26.5 × 10⁻¹⁶ Ω m² in the ab plane and 80.5 along c, with a harmonic mean of 34.2."]}, "run_times": {"this_property": ["r²SCAN single point with band energies (10 atoms, 256 k-points, bands at 50 k-points): 45 s on 4 vCPUs (Intel Xeon).", "r²SCAN single point with band energies, 4 runs (10 atoms, 256 k-points): from 32 s (bands at 105 k-points) to 54 s (bands at 320 k-points) on 16 vCPUs (Intel Xeon), summing to 2.8 min.", "BoltzTraP2, band interpolation and Boltzmann transport, 3 runs (10 atoms, 6 bands): from 3 s (50 irreducible k-points) to 4 s (270 irreducible k-points) on 4 vCPUs (AMD EPYC), summing to 10 s.", "Together these used 49 vCPU-minutes."]}}